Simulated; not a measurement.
{"formula": "Nb3Au", "space_group": "Pm-3n", "property": "relaxed structure and ground state", "method": {"name": "r²SCAN", "program": "dft", "spin_orbit_shift_from": {"band gap": "r²SCAN+SOC", "formation energy": "r²SCAN+SOC"}, "in_general": "The crystal is relaxed with density functional theory in a plane-wave PAW code, using r²SCAN, a meta-GGA functional, with spin. DFT starts from a learned potential's guess (PET-MAD or PET-OMat) where that lies near the starting structure, and from the starting structure too where the guess goes far. A few collinear magnetic orders are tried wherever a moment survives, and the relaxation keeps the starting symmetry unless such an order lowers it. All this is at 0 K, for perfectly ordered crystals, without zero-point energy, spin–orbit coupling, a Hubbard U or long-range dispersion forces."}, "caution": "Some of these results are doubtful; see the notes after them.", "values": {"volume_Å3_per_atom": 17.76, "density_g_per_cm3": 11.12, "formation_energy_eV_per_atom": -0.129, "cohesive_energy_eV_per_atom": 5.81, "band_gap_eV": 0.0, "formation_energy_with_spin_orbit_eV_per_atom": -0.162, "band_gap_with_spin_orbit_eV": 0.0, "magnetic_order": "ferromagnetic", "net_spin_moment_μB_per_formula_unit": 0.68, "largest_atomic_spin_moment_μB": 0.14}, "structure": {"cell": {"a": 5.218}, "sites": [["Nb", "6c", 0.25, 0, 0.5], ["Au", "2a", 0, 0, 0]], "relaxed_in": "r²SCAN", "starting_structure": "a measured one from the Crystallography Open Database", "before_relaxation": {"space_group": "Pm-3n", "cell": {"a": 5.208}, "sites": [["Nb", "6c", 0.25, 0, 0.5], ["Au", "2a", 0, 0, 0]]}}, "measured": ["Measured at an unlisted temperature: a = 5.208 Å (Flükiger et al., Physics Letters A, 1969; COD 1510254). The relaxed volume is 0.6% larger."], "notes_on_the_results": {"notes": ["Relaxed Nb₃Au: space group Pm-3n, 8 atoms in the primitive cell, 17.76 Å³ per atom, 11.12 g/cm³", "Neighbours: Nb has 10 Nb (2 at 2.61 and 8 at 3.20 Å) and 4 Au at 2.92 Å. Au has 12 Nb at 2.92 Å [icosahedron].", "Formation energy: −0.129 eV per atom, from bcc Nb (space group Im-3m) and fcc Au (space group Fm-3m).", "Magnetism: undecided, since the lowest states are too close to rank with confidence. One has no moments, and the results here are for another, which is ferromagnetic, with a net moment of 0.68 μB per formula unit (μ₀M = 0.112 T). The moments within atomic spheres, whose radii are about 0.4 of each atom's shortest bond and so grow with it, are Nb 0.14, Au 0.04 μB. DFT often gives a metal weak moments that the real one lacks, so these may not be real.", "This is the lowest state found from ten collinear starts. On the structure relaxed from parallel spins, rougher runs with fewer k-points give the states these energies in meV per Nb: parallel, 0; no moments, +2.2. With the full k-points, and relaxed only where that promised a gain, the best other state lies 1.5 meV per Nb higher.", "Band gap (r²SCAN): none, so it is a metal. The density of states at the Fermi level, averaged over about 0.1 eV, is 1.39 per eV per atom. Its spin polarisation is 14%, in favour of the majority spin.", "In r²SCAN it is a metal with spin–orbit coupling and without it. The coupling lowers the density of states at the Fermi level by 0.02 per eV per atom, to 1.37.", "In r²SCAN the coupling lowers the formation energy by 0.033 eV per atom, to −0.162."]}, "run_times": {"this_calculation": ["r²SCAN single point, 11 runs: from 6 s (8 atoms, 256 k-points, light settings) to 2.1 min (16 atoms, 128 k-points, spin-polarised, light settings) on 4 vCPUs, summing to 6.0 min.", "r²SCAN single point, 2 runs (16 atoms, 128 k-points, spin-polarised, light settings): 15 to 31 s each on 16 vCPUs (Intel Xeon).", "r²SCAN relaxation (8 atoms, 256 k-points, spin-polarised, 4 steps): 19 s on 4 vCPUs (Intel Xeon).", "r²SCAN single point with band energies (8 atoms, 686 k-points, bands at 78 k-points, spin-polarised): 8 s on 16 vCPUs (AMD EPYC).", "r²SCAN single point with density of states, 2 runs (8 atoms, 128 k-points, 1,024-point k-mesh for the density of states, spin-polarised): 17 s each on 4 vCPUs (Intel Xeon).", "r²SCAN+SOC single point with density of states (8 atoms, 128 k-points, 1,024-point k-mesh for the density of states): 81 s on 16 vCPUs (Intel Xeon).", "Together these used 64 vCPU-minutes."]}}